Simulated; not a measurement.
{"formula": "Zr4Co3Rh", "space_group": "Pm", "property": "magnetocrystalline anisotropy and orbital moments", "method": {"name": "r²SCAN with spin–orbit coupling, in the projected form, by second variation, summed by tetrahedra, without the spins' canting", "program": "dft", "known_error": "On 20 ferromagnetic metals in our tests, given their measured structures and orders, it had the measured easy direction for 16 and the anisotropy constant within a factor of two for 10, but another order can reverse its sign. r²SCAN has no unique form for spins that can tilt. On 60 random magnets with small cells, in the DFT code but with smearing, older PAW data and coarser k-meshes, the spin–orbit part in its multicollinear form, which we trust less, differed from the projected form's by a median of 21%, and had the other sign for 6."}, "notes": ["The anisotropy is for 0 K, and includes the dipolar energy. We haven't tested the orbital moments against measurements.", "The remaining notes are on the crystal's structure and ground state.", "r²SCAN puts the magnetic metals Cr, Fe and Co too low in energy beside many of their compounds, so one that has been made can seem unstable, most of all where that element is among its competing phases.", "r²SCAN can give a metal moments that are too large, or that the real one lacks, and can choose the wrong order."], "caution": "Some of these results are doubtful; see the notes after them.", "values": {"anisotropy_constant_MJ_per_m3": 0.02, "anisotropy_energy_meV_per_magnetic_atom": 0.0056, "easy_axis": "[−0.88 0 1]", "hard_axis": "b", "direction_is_clear_of_the_k_point_error": false, "orbital_moments_μB": {"spins along [−0.88 0 1]": {"Zr2": -0.002, "Zr3": -0.004, "Zr4": -0.003, "Co1": 0.026, "Co2": 0.045, "Co3": 0.039, "Rh": 0.005}, "spins along [1 0 0.64]": {"Zr2": 0.002, "Zr3": -0.009, "Zr4": -0.008, "Co1": 0.039, "Co2": 0.042, "Co3": 0.045, "Rh": 0.003}}}, "structure": {"cell": {"a": 5.133, "b": 4.313, "c": 6.047, "beta": 90.83}, "sites": [["Zr", "1a", 0, 0, 0], ["Zr", "1a", 0.2354, 0, 0.5149], ["Zr", "1b", 0.507, 0.5, 0.1501], ["Zr", "1b", 0.7204, 0.5, 0.6593], ["Co", "1a", 0.5223, 0, 0.8788], ["Co", "1a", 0.7, 0, 0.3801], ["Co", "1b", 0.2045, 0.5, 0.7863], ["Rh", "1b", 0.0252, 0.5, 0.2868]], "relaxed_in": "r²SCAN", "starting_structure": "a calculated one from the Open Quantum Materials Database"}, "ground_state": {"method": "r²SCAN", "program": "dft", "energy_above_hull_meV_per_atom": 104, "magnetic_order": "ferrimagnetic"}, "notes_on_the_results": {"notes": ["In the calculated order, spins are opposed in all of the Co1–Co3 pairs at 2.76 Å and in none of the Co1–Co2 pairs at 3.16 Å. An element's sites are numbered as they come in the structure. The real crystal's pattern can be another.", "Spin–orbit coupling is added to the collinear state by second variation. In r²SCAN the spin moments within atomic spheres are Zr2 −0.05, Zr3 −0.11, Zr4 −0.04, Co1 0.74, Co2 0.95, Co3 −0.99, Rh −0.08 μB.", "The easiest direction comes out as [−0.88 0 1]. Spins along [1 0 0.64] cost 0.0056 meV per magnetic atom more, and along b, the hardest, 0.0187. The barrier between the first two is K = 0.0202 MJ/m³, to within about 0.0210 from the k-points and how they are summed. K is too near its error, so which direction is easier isn't settled.", "In meV per magnetic atom, the energy along [1 0 0.64] less that along [−0.88 0 1] is made of +0.0027 from spin–orbit coupling in second variation with smearing, +0.0019 from removing the smearing and +0.0011 from the dipolar fields between the atoms (without a sample's shape). Half the change in each element's spin–orbit energy is Zr −0.0026, Co −0.0048, Rh +0.0085. That splits what two elements cause together equally between them, and would add up to the first part if second order were exact. The shares leave out what removing the smearing adds, so they are at best a rough guide to which element causes the anisotropy.", "Orbital moments are means over a site's atoms, projected on orthogonalised (Löwdin) atomic orbitals, in second variation, and positive where parallel to the atom's spin.", "The elements' parts nearly cancel, so second variation may be far off a self-consistent result.", "The dipolar part is summed over the spin density of the run without spin–orbit coupling. It leaves out each atom's field on itself, taking an atom to be all the points that lie nearest to it. With touching spheres as the atoms, it would be +0.0010 meV per magnetic atom, in place of +0.0011.", "In its projected form, r²SCAN sees the spin density only along the direction that is being tested, so a tilt of the spins away from that direction has no exchange field. Symmetry lets the spins cant when they lie along some of these directions. The projected form leaves out the energy of that canting, which can exceed the whole anisotropy, and reverse its sign.", "The finest k-mesh has 8,100 points. The directions' energies are summed on it by tetrahedra, which have no smearing but converge more slowly with the k-mesh. The density, the spin and orbital moments and the elements' shares have a Gaussian smearing of 0.1 eV. The PAW data and the cutoff, of 561 eV, are the defaults of the DFT code."]}, "run_times": {"this_property": ["r²SCAN single point (8 atoms, 300 k-points, spin-polarised): 90 s on 8 vCPUs (Intel Xeon).", "NumPy and SciPy, dipolar sum over the spin density: 5 s on 8 vCPUs (Intel Xeon).", "r²SCAN single point with force-theorem magnetic anisotropy, continued from the converged state, 2 runs (8 atoms, 300 k-points, spin-polarised): 12 min (2,400-point k-mesh for the non-self-consistent bands) and 30 min (8,100-point k-mesh for the non-self-consistent bands) on 8 vCPUs (Intel Xeon).", "Together these used 5.7 vCPU-hours."]}}